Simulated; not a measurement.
{"formula": "C4H7NO4", "space_group": "C2/c", "property": "refractive index and optical absorption", "method": {"name": "r²SCAN+rVV10 by independent particles, moved to HSE06's gap, without excitons, local fields, phonons or spin–orbit coupling", "program": "dft", "known_error": "In our tests on three crystals of molecules or rare-gas atoms the refractive index was 6 to 9% too high, partly because their relaxed cells are denser than the measured ones."}, "notes": ["The onsets rest on HSE06's gap, which is too narrow in such crystals, and leave out excitons, which lower a real edge and so take back much of that error, or reverse it. In our two tests, that gap lay 0.3 and 0.4 eV above the measured edge of absorption.", "The remaining notes are on the crystal's structure and ground state.", "In a crystal of molecules, the gap in r²SCAN+rVV10 was typically 35 to 45% narrower than by G₀W₀ in our tests."], "values": {"refractive_index_at_long_wavelengths": 1.61, "electronic_permittivity": 2.6, "refractive_index_at_589_nm": 1.63, "refractive_index_at_589_nm_by_polarisation": {"along b": 1.57, "at 4° from a": 1.64, "nearly perpendicular to the ab plane": 1.67}, "birefringence_at_long_wavelengths": 0.095, "birefringence_at_589_nm": 0.1, "abbe_number": 64, "onset_of_direct_absorption_at_1_per_μm_eV": 6.69, "onset_above_band_gap_eV": 0.27, "onset_of_direct_absorption_at_10_per_μm_eV": 7.42, "direct_absorption_at_589_nm_per_μm": 0, "efficiency_of_an_ideal_solar_cell_0.5_μm_thick_by_direct_absorption_percent": 0.0}, "structure": {"cell": {"a": 17.566, "b": 7.167, "c": 9.031, "beta": 116.58}, "sites": [["C", "8f", 0.0061, 0.2518, 0.4922], ["C", "8f", 0.0975, 0.249, 0.5216], ["C", "8f", 0.1537, 0.1327, 0.6718], ["C", "8f", 0.2447, 0.1171, 0.6923], ["H", "8f", 0.0995, 0.1907, 0.4118], ["H", "8f", 0.0932, 0.207, 0.8164], ["H", "8f", 0.1068, 0.3387, 0.154], ["H", "8f", 0.1211, 0.3919, 0.5306], ["H", "8f", 0.1283, -0.0089, 0.654], ["H", "8f", 0.1804, 0.3372, 0.8567], ["H", "8f", 0.1894, 0.1165, 0.9249], ["O", "8f", 0.0178, 0.1692, 0.9172], ["O", "8f", 0.0448, 0.3475, 0.1386], ["O", "8f", 0.1965, 0.3233, 0.1742], ["O", "8f", 0.2454, 0.4577, 0.4234], ["N", "8f", 0.1538, 0.2048, 0.8262]], "relaxed_in": "r²SCAN+rVV10", "starting_structure": "a measured one from the Crystallography Open Database"}, "ground_state": {"method": "r²SCAN+rVV10", "program": "dft", "energy_above_hull_meV_per_atom": 108, "magnetic_order": "none"}, "notes_on_the_results": {"notes": ["Every transition is moved up by 1.30 eV, which makes the least direct gap 6.42 eV, as in HSE06. That is also its band gap.", "The transition across r²SCAN+rVV10's least direct gap, at Γ, is weak: its Kane energy 2|p|²/m is 0.02 eV, as a mean over polarisations. The first transition at that point whose mean Kane energy is 1 eV or more lies 1.56 eV higher.", "Some polarisation reaches 1 per μm at 6.60 eV, and at 6.89 eV all of them do, a spread of 0.29 eV. The first polarisation lies at 11° from a and the last along b, 90° apart.", "Up to 13 eV, the mean ε₂, smoothed by 0.1 eV, has peaks of 3.6 at 8.3 eV and 2.0 at 10.0 eV."]}, "run_times": {"this_property": ["HSE06 single point with band energies (64 atoms, 12 k-points, bands at 4 k-points): 31 s on 16 vCPUs (Intel Xeon).", "r²SCAN+rVV10 single point with independent-particle optics (64 atoms, 36 k-points, 240 bands, k·p interpolation between the k-points): 39 s on 16 vCPUs (Intel Xeon).", "r²SCAN+rVV10 single point with independent-particle optics (64 atoms, 36 k-points, 1 k-point for the optics, 96 empty bands): 85 s on 16 vCPUs (Intel Xeon).", "Together these used 41 vCPU-minutes."]}}